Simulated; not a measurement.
{"formula": "Ba2ZnS3", "space_group": "Pnma", "property": "Seebeck coefficient against doping and temperature", "of": {"carriers": "holes"}, "method": {"name": "Boltzmann equation at a constant relaxation time, on r²SCAN's bands with spin–orbit coupling and without rVV10", "program": "The DFT code and BoltzTraP2 26.3.1", "known_error": "In our only tests with gaps over 1 eV in r²SCAN, on three oxides and TiCoSb, whose gaps reach 2.2 eV, it fell short of all 14 measured coefficients, typically by a third. Our checks add no k-points between the lines that a note describes, so a value can occasionally be off by several times what they show, above all where many bands cross near an edge, as in a supercell."}, "notes": ["Each mass is that of one parabolic band with as many holes and the same conductivity or Seebeck coefficient.", "The values without an axis are for grains of all orientations side by side.", "While one sign of carrier conducts, the coefficient depends on how the relaxation time changes with energy, and not on its length. The second set of values has scattering in proportion to the density of states, which in doped crystals missed measurements by more, nearly always falling short, and sometimes had the wrong sign.", "The highest power factor is sought among the dopings of 10¹⁷ to 10²¹ per cm³ that give the coefficient the carriers' own sign, and leave the Fermi level within 0.5 eV of the gap.", "Doping only moves the Fermi level in the static crystal's bands, which is crude at 10²¹ per cm³. Phonon drag and polarons are left out, and whether the crystal can be so doped or so heated isn't calculated.", "The remaining notes are on the crystal's structure and ground state.", "The gap in r²SCAN+rVV10 is typically 20 to 30% too narrow, by our tests."], "structure": {"cell": {"a": 12.024, "b": 4.188, "c": 12.596}, "sites": [["Ba", "4c", 0.0114, 0.25, 0.1741], ["Ba", "4c", 0.1732, 0.25, 0.5184], ["Zn", "4c", 0.2551, 0.25, 0.804], ["S", "4c", 0.1354, 0.25, 0.9474], ["S", "4c", 0.2759, 0.25, 0.2091], ["S", "4c", 0.44, 0.25, 0.8602]], "relaxed_in": "r²SCAN+rVV10", "starting_structure": "a measured one from the Crystallography Open Database"}, "values": {"net_doping_per_cm3": [1e+18, 1e+19, 1e+20, 1e+21], "seebeck_coefficient_microvolt_per_K": {"300 K": [544, 349, 179, 50], "600 K": [661, 463, 271, 103], "900 K": [726, 527, 332, 153]}, "seebeck_coefficient_with_scattering_by_density_of_states_microvolt_per_K": {"300 K": [458, 263, 95, 0], "600 K": [573, 375, 185, 31], "900 K": [641, 443, 248, 72]}, "seebeck_coefficient_by_axis_microvolt_per_K": {"a": {"300 K": [550, 355, 184, 29], "600 K": [649, 451, 256, 70], "900 K": [697, 499, 302, 111]}, "b": {"300 K": [580, 384, 206, 96], "600 K": [721, 523, 331, 170], "900 K": [793, 595, 399, 216]}, "c": {"300 K": [528, 334, 166, 40], "600 K": [642, 444, 252, 77], "900 K": [699, 501, 305, 121]}}, "conductivity_over_relaxation_time_1e18_per_ohm_m_s": {"300 K": [0.02, 0.19, 1.7, 11], "600 K": [0.013, 0.13, 1.2, 8.8], "900 K": [0.0091, 0.091, 0.88, 6.9]}, "conductivity_over_relaxation_time_by_axis_1e18_per_ohm_m_s": {"a": {"300 K": [0.021, 0.2, 1.9, 12], "600 K": [0.014, 0.14, 1.3, 8.2], "900 K": [0.0087, 0.086, 0.83, 5.8]}, "b": {"300 K": [0.0086, 0.086, 0.87, 8.2], "600 K": [0.0084, 0.084, 0.83, 8.1], "900 K": [0.0079, 0.079, 0.79, 7.6]}, "c": {"300 K": [0.03, 0.29, 2.4, 14], "600 K": [0.017, 0.17, 1.6, 10], "900 K": [0.011, 0.11, 1.0, 7.3]}}, "fermi_level_below_the_valence_band_top_eV": {"300 K": [-0.1, -0.04, 0.04, 0.16], "600 K": [-0.27, -0.15, -0.03, 0.13], "900 K": [-0.48, -0.3, -0.12, 0.09]}, "conductivity_mass_in_electron_masses": {"300 K": [1.4, 1.5, 1.6, 2.5], "600 K": [2.1, 2.1, 2.3, 3.2], "900 K": [3.1, 3.1, 3.2, 4.1]}, "seebeck_mass_in_electron_masses": {"300 K": [1.5, 1.5, 1.7, 1.7], "600 K": [1.8, 1.8, 1.9, 1.9], "900 K": [2.0, 2.0, 2.0, 2.1]}, "highest_power_factor_over_relaxation_time_1e10_W_per_m_K2_s": {"300 K": 6.4, "600 K": 12, "900 K": 16}, "doping_at_that_power_factor_per_cm3": {"300 K": 3e+20, "600 K": 4e+20, "900 K": 7e+20}, "seebeck_coefficient_at_that_power_factor_microvolt_per_K": {"300 K": 122, "600 K": 169, "900 K": 177}, "gap_of_these_bands_eV": 2.31}, "ground_state": {"method": "r²SCAN+rVV10", "program": "dft", "energy_above_hull_meV_per_atom": 0, "magnetic_order": "none"}, "notes_on_the_results": {"notes": ["The bands have a gap of 2.31 eV, against a gap of 2.33 eV without spin–orbit coupling.", "The sums count the calculated bands' states within 1.2 eV of the band edges, with BoltzTraP2's limit on the Fermi function's argument (fd._FD_XMAX) set to 60. For the second set, our script finds the mean squared velocity at each energy in bins of 0.005 meV, on up to eight randomly shifted k-meshes.", "BoltzTraP2 interpolated the bands from 238 k-points that symmetry leaves distinct, and misses further points near the edges by about 2 meV. The crystal's lattice planes lie up to 12.6 Å apart, so each k-point near a band edge was put on a line of 12 across the zone, at right angles to those planes. As a check, the sums were repeated with lines of half as many, and with a Fourier series that is smoother from one line to the next, each time with other random shifts. That changes the given tables of Seebeck coefficients and conductivities by 4% or less, with a coefficient's size taken as at least 86 μV/K and at most 500."]}, "run_times": {"this_property": ["r²SCAN single point (24 atoms, 20 k-points): 18 s on 4 vCPUs (AMD EPYC).", "r²SCAN single point (24 atoms, 81 k-points): 11 s on 16 vCPUs (AMD EPYC).", "r²SCAN single point with band energies (24 atoms, 20 k-points, bands at 54 k-points): 19 s on 16 vCPUs (AMD EPYC).", "r²SCAN single point with band energies (24 atoms, 20 k-points, bands at 4 k-points): 19 s on 4 vCPUs (AMD EPYC).", "r²SCAN+SOC single point with band energies, 3 runs (24 atoms, 20 k-points): from 34 s (bands at 20 k-points) to 91 s (bands at 80 k-points) on 16 vCPUs (AMD EPYC), summing to 3.1 min.", "r²SCAN+SOC single point with band energies (24 atoms, 20 k-points, bands at 109 k-points): 16 min on 16 vCPUs (Intel Xeon).", "BoltzTraP2, band interpolation and Boltzmann transport, 3 runs (24 atoms, 26 bands): from 17 s to 21 s (both of those: 238 irreducible k-points) on 4 vCPUs (AMD EPYC), summing to 56 s.", "Together these used 5.4 vCPU-hours."]}}